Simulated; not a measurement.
{"formula": "BiSBr", "space_group": "Pnma", "property": "spin–orbit splittings at the band edges", "method": {"name": "r²SCAN with spin–orbit coupling", "program": "dft", "known_error": "In our tests on 11 semiconductors with no atom heavier than tellurium, r²SCAN's split-off energies were typically 5% under the measured ones (in Carrier and Wei, arXiv:cond-mat/0403409), while its gaps are usually too narrow, and its spin splittings have had only one test against measurement (Sakano et al., arXiv:1205.3005)."}, "notes": ["The bands, and so the gap, were made self-consistent with spin–orbit coupling, with no atom moved.", "The crystal has an inversion, which with time reversal keeps every level twofold, so no band's spins are split.", "Coordinates of k are in the reciprocal axes of the conventional cell.", "The remaining notes are on the crystal's structure and ground state.", "A crystal with this formula and space group has been made, but this one began from another, predicted structure, and needn't have the same arrangement of atoms.", "Without spin–orbit coupling, the gap in r²SCAN+rVV10 of a compound of Pb, Bi or Po can be far wider than the real one, as it is in PbTe and Bi₂Te₃.", "With spin–orbit coupling a gap in r²SCAN+rVV10 is usually too narrow, so it needn't be nearer the real one than the gap without."], "caution": "The crystal's structure or ground state is in some doubt; see the notes after the results.", "values": {"r²SCAN_gap_without_the_coupling_eV": 2.22, "r²SCAN_gap_with_the_coupling_eV": 1.52, "valence_top_at": "near k = (0.42, 0, 0.25)", "conduction_bottom_at": "Γ", "valence_spin_splitting_meV": 0, "valence_spin_splitting_coefficient_α_eV_Å": 0, "conduction_spin_splitting_meV": 0, "conduction_spin_splitting_coefficient_α_eV_Å": 0}, "measured": ["Measured: band gap 1.95 eV (experimental value quoted from Springer Materials).", "Measured: band gap 1.88 eV (SbSI type)."], "structure": {"cell": {"a": 10.995, "b": 4.104, "c": 7.745}, "sites": [["Bi", "4c", 0.1399, 0.25, 0.0953], ["S", "4c", 0.3996, 0.25, 0.3702], ["Br", "4c", 0.3838, 0.25, 0.8812]], "relaxed_in": "r²SCAN+rVV10", "starting_structure": "a calculated one from the Open Quantum Materials Database"}, "ground_state": {"method": "r²SCAN+rVV10", "program": "dft", "energy_above_hull_meV_per_atom": 16, "magnetic_order": "none"}, "notes_on_the_results": {"notes": ["Without the coupling, neither edge is a threefold level that lies clear of the other bands, so no split-off energy is given.", "The remaining notes are on the crystal's structure and ground state.", "The crystal's relaxation moved far from the starting structure.", "The crystal lies 16 meV per atom above another structure of this formula, one from the Materials Project in space group Pnma too but with its atoms arranged differently."]}, "run_times": {"this_property": ["r²SCAN single point, 2 runs (12 atoms): 10 s (36 k-points) and 21 s (120 k-points) on 4 vCPUs (Intel Xeon).", "r²SCAN single point with band energies (12 atoms, 36 k-points, bands at 68 k-points): 8 s on 16 vCPUs (Intel Xeon).", "r²SCAN single point with band energies, 3 runs (12 atoms, 36 k-points): from 12 s (bands at 22 k-points) to 29 s (bands at 48 k-points) on 4 vCPUs (Intel Xeon), summing to 57 s.", "r²SCAN+SOC single point with band energies (12 atoms, 36 k-points, with a search for the band edges over many further k-points): 16 s on 16 vCPUs (Intel Xeon).", "Together these used 12 vCPU-minutes."]}}